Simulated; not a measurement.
{"formula": "Hf11Co4Al9", "space_group": "Cmmm", "property": "orbital make-up of the electronic states", "method": {"name": "r²SCAN, with Löwdin's projections of the states", "program": "our DFT code", "known_error": "In our tests on 61 crystals, our DFT code and VASP agreed within 0.05 eV on a centre and 1 point on a share nine times in ten, but another choice of orbitals often changes a share by 10 to 60% of itself, and typically moves a centre by 0.1 eV, or by 0.3 for an early metal's d and 0.7 for a metal's p."}, "notes": ["Our DFT code projects the states on free atoms' orbitals, made orthogonal by Löwdin's method, and our own script averages over energy, so counts and shares are approximate.", "A shell's centre is the mean energy of the middle 80% of its filled states, over all its element's atoms, and its marks are the means around their 10% and 90% points. Its count includes its share of the bonds, so a formally empty shell has one too.", "Energies are from the Fermi level, and states are counted down to −12 eV, or −17 for Hf 5d and Al 3p. A shell may have gaps between its marks, so its centre is a mean and needn't be a level. Weight in a distant band can pull a mark far out, and the centre too.", "Densities of states are of both spins, and are converged to about 5%, except beside narrow peaks and in dips. Those at the Fermi level are averaged over about 0.1 eV, so beside a steep edge they take in its tail.", "The rest of the states lies in shells that aren't named, such as most elements' outer s, or in no orbital, as between the atoms. Most metals' empty p shells aren't projected on, so their neighbours' counts and shares take in part of that weight.", "These states are calculated without spin–orbit coupling, which would split Hf 5d.", "The remaining notes are on the crystal's structure and ground state.", "r²SCAN puts the magnetic metals Cr, Fe and Co too low in energy beside many of their compounds, so one that has been made can seem unstable, most of all where that element is among its competing phases.", "r²SCAN can give a metal moments that are too large, or that the real one lacks, and can choose the wrong order."], "values": {"filled_shells": {"Hf 5d": {"electrons_per_atom": 3.2, "centre_eV": -2.41, "lower_mark_eV": -5.2, "upper_mark_eV": -0.5}, "Co 3d": {"electrons_per_atom": 7.8, "centre_eV": -2.38, "lower_mark_eV": -3.6, "upper_mark_eV": -1.2}, "Al 3p": {"electrons_per_atom": 2.3, "centre_eV": -3.13, "lower_mark_eV": -6.5, "upper_mark_eV": -0.9}}, "states_at_the_fermi_level_per_eV_per_atom": 0.4, "mean_states_per_eV_per_atom_in_ranges_from_the_fermi_level": {"−1.5 to 0 eV": 0.59, "−0.3 to 0 eV": 0.37, "0 to 0.3 eV": 0.45, "0 to 1.5 eV": 0.64}, "shares_at_the_fermi_level_percent": {"Hf 5d": 61, "Co 3d": 15, "Al 3p": 14, "the rest": 11}, "states_at_the_fermi_level_per_eV_per_atom_of_its_element": {"Hf 5d": 0.53, "Co 3d": 0.35, "Al 3p": 0.15}}, "structure": {"cell": {"a": 13.184, "b": 19.953, "c": 3.177}, "sites": [["Hf", "2a", 0, 0, 0], ["Hf", "4g", 0.314, 0, 0], ["Hf", "4i", 0, 0.1577, 0], ["Hf", "4i", 0, 0.3772, 0], ["Hf", "8p", 0.2366, 0.1738, 0], ["Co", "8q", 0.1561, 0.3975, 0.5], ["Al", "2c", 0.5, 0, 0.5], ["Al", "8q", 0.1028, 0.2657, 0.5], ["Al", "8q", 0.1477, 0.0703, 0.5]], "relaxed_in": "r²SCAN", "starting_structure": "a calculated one from the Alexandria database"}, "ground_state": {"method": "r²SCAN", "program": "our DFT code", "energy_above_hull_meV_per_atom": 29, "magnetic_order": "antiferromagnetic"}, "notes_on_the_results": {"notes": ["Within 1.5 eV of the Fermi level the density of states, per eV and atom and averaged over about 0.1 eV, is highest (0.86) at the lower end of that range. Within 1.5 eV of the Fermi level it is lowest (0.37) at −0.15 eV."]}, "run_times": {"this_property": ["Our DFT code, r²SCAN single point with density of states (24 atoms, 176 k-points, 756-point k-mesh for the density of states, spin-polarised): 6.3 min on 16 vCPUs (AMD EPYC)."]}}